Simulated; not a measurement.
{"formula": "Lu2NiGeO6", "space_group": "R-3", "property": "relaxed structure and formation energy", "method": {"name": "r²SCAN+U (U = 2.4 eV on Ni)", "program": "dft", "known_error": "On oxides and halides with a U in our tests, it missed measured formation enthalpies by 0.03 eV per atom and volumes by 1% on average. Its competing phases and elements may have used any of our builds. Put on one zero, their energies agreed within 0.13 meV per atom in nine of ten, but about one magnetic run in fifty ended in another state."}, "notes": ["A learned potential took the relaxation's first steps, and DFT finished it. No distortion of lower symmetry was looked for, except any that an order of spins or orbitals brings, so the crystal may be unstable against one.", "The hull is built from a list of measured and predicted phases of these elements, in the same method. Most of those were relaxed by a learned potential and then loosely by DFT, which in a few left the potential's cell as it was.", "The energies of the metals with a U, and of O₂, F₂ and Cl₂, each have a shift that is fitted to measured formation enthalpies.", "Through its 9 O, Lu shares faces with 1 Ni and 1 Ge, edges with 6 Lu, 3 Ni and 3 Ge, and corners with 6 Lu. Through its 6 O, Ni shares faces with 2 Lu, edges with 6 Lu, and corners with 6 Ge. Through its 6 O, Ge shares faces with 2 Lu, edges with 6 Lu, and corners with 6 Ni.", "Our list of phases has no other structure of this formula, so none was compared.", "Its gap is called direct or indirect in the zone of the magnetic cell, which is twice as large as the crystal's primitive cell and folds its bands.", "In our tests on oxides of divalent Mn or Ni, the gap in r²SCAN with a U was mostly too narrow, by up to 1.8 eV.", "r²SCAN+U can choose the wrong magnetic order, or give one to a crystal that really has none."], "structure": {"cell": {"a": 5.405, "c": 12.856}, "sites": [["Lu", "6c", 0, 0, 0.2668], ["Ni", "3a", 0, 0, 0], ["Ge", "3b", 0, 0, 0.5], ["O", "18f", 0.0283, 0.4126, 0.2522]], "relaxed_in": "r²SCAN+U (U = 2.4 eV on Ni)", "before_relaxation": {"source": "a calculated one from the Alexandria database", "space_group": "R-3", "cell": {"a": 5.438, "c": 13.127}, "sites": [["Lu", "6c", 0, 0, 0.2734], ["Ni", "3a", 0, 0, 0], ["Ge", "3b", 0, 0, 0.5], ["O", "18f", 0.0307, 0.4094, 0.2534]]}}, "values": {"formation_energy_eV_per_atom": -2.746, "energy_above_hull_meV_per_atom": 99, "band_gap_eV": 4.03, "gap_is_direct": false, "least_direct_gap_eV": 4.06, "density_g_per_cm3": 8.84, "volume_Å3_per_atom": 10.84, "magnetic_order": "antiferromagnetic", "kind_of_order_is_decided_in_this_method": true, "net_moment_μB_per_formula_unit": 0.0, "dimensions_of_bonding": 3, "is_polar": false, "nearest_neighbours_Å": {"Ge–O": 1.88, "Ni–O": 2.06, "Lu–O": 2.17}, "neighbours": {"Lu": "9 O (3 at 2.17, 3 at 2.44 and 3 at 2.98 Å) [3 more O at 3.26 Å]", "Ni": "6 O at 2.06 Å [NiO₆ octahedron, angles 83 to 97°]", "Ge": "6 O at 1.88 Å [GeO₆ octahedron]", "O": "1 Ge at 1.88 Å, 1 Ni at 2.06 Å and 3 Lu (1 at 2.17, 1 at 2.44 and 1 at 2.98 Å)"}, "shortest_distances_of_other_pairs_Å": {"Lu–Ge": 3.0, "Lu–Ni": 3.24, "Lu–Lu": 3.56, "Ni–Ge": 3.79}, "lowest_mixture_of_other_formulas": [{"formula": "Lu2Ge2O7", "space_group": "Fd-3m", "share_of_atoms": 0.55, "formation_energy_eV_per_atom": -2.93, "structure_is_by_analogy": true}, {"formula": "Lu2O3", "space_group": "Ia-3", "share_of_atoms": 0.25, "formation_energy_eV_per_atom": -3.949, "structure_is_from": "the Materials Project"}, {"formula": "NiO", "space_group": "Fm-3m", "share_of_atoms": 0.2, "formation_energy_eV_per_atom": -1.234, "structure_is_from": "the Materials Project"}], "energy_above_that_mixture_meV_per_atom": 99}, "notes_on_the_results": {"notes": ["The formation energy is relative to hcp Lu (ferromagnetic in r²SCAN, unlike the real metal; the moments lower that metal by about 25 meV per Lu atom), Ni's fitted energy, diamond Ge and O₂'s fitted energy.", "The Lu₂Ge₂O₇ in the mixture lies 18 meV per atom below a measured form, which is in space group P4_12_12 (COD 1563634).", "Occupations of the d shells' natural orbitals, out of 1 for each spin, with U = 2.4 eV on Ni: Ni, majority 1.00 × 3, 0.99 × 2 and minority 0.99 × 3, 0.15 × 2."]}, "run_times": {"relaxation_and_ground_state": ["The learned potential PET-OMat, first guess at the structure, which DFT may not use (10 atoms): 7 s on 4 vCPUs (AMD EPYC).", "r²SCAN+U single point, 7 runs: from 6 s (10 atoms, 98 k-points, light settings) to 23 s (10 atoms, 7×7×7 k-mesh, spin-polarised) on 4 vCPUs (Intel Xeon), summing to 81 s.", "r²SCAN+U single point, 4 runs (spin-polarised): from 6 s (10 atoms, 432 k-points) to 22 s (20 atoms, 216 k-points) on 16 vCPUs, summing to 49 s.", "r²SCAN+U relaxation (10 atoms, 98 k-points, spin-polarised, 6 steps): 7 s on 16 vCPUs (Intel Xeon).", "r²SCAN+U single point with band energies, 3 runs (20 atoms, 216 k-points, spin-polarised): from 16 s (bands at 15 k-points) to 39 s (bands at 155 k-points) on 16 vCPUs (AMD EPYC), summing to 79 s.", "Together these used 42 vCPU-minutes."]}}